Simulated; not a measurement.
{"formula": "UPdGa5", "space_group": "P4/mmm", "property": "Bader charges", "method": {"name": "r²SCAN, with Bader's analysis of the density", "program": "our DFT code", "known_error": "In our tests on over 100 crystals, our DFT code's and VASP's mean charges of an element differed by 0.01 e in the median, and by about 0.3 e at most, in perchlorates, where our DFT code's match a calculation with all the electrons."}, "notes": ["Sites are numbered by element in the order of the structure's list, and are given only where an element's atoms differ by 0.05 e or more.", "A Bader charge is not an oxidation state: in a salt it's usually smaller, and in an alloy it also counts how the atoms share the space.", "Our own script averages the atoms' charges, and gives any maximum of the density on a bond between two like atoms of a non-metal or metalloid to those atoms.", "Electrons between the atoms, as in an electride, count as an atom's unless the density has a maximum there.", "The values leave out spin–orbit coupling.", "The remaining notes are on the crystal's structure and ground state.", "A partly filled 5f shell has several states in r²SCAN, and a calculation can end in one that is up to 0.1 eV per atom above the lowest, with another gap and another ranking of the magnetic orders. In our tests, r²SCAN's volumes for metals with moments on uranium ran from 4% too small to 7% too large.", "DFT can miss strong correlation in the 5f bands of uranium, so the real states at the Fermi level may be quite different.", "r²SCAN can give a metal moments that are too large, or that the real one lacks, and can choose the wrong order."], "caution": "The crystal's structure or ground state is in some doubt; see the notes after the results.", "structure": {"cell": {"a": 4.319, "c": 6.894}, "sites": [["U", "1a", 0, 0, 0], ["Pd", "1b", 0, 0, 0.5], ["Ga", "1c", 0.5, 0.5, 0], ["Ga", "4i", 0, 0.5, 0.2975]], "relaxed_in": "r²SCAN", "starting_structure": "a calculated one from the Open Quantum Materials Database"}, "values": {"mean_charges_e": {"U": 1.21, "Pd": -0.95, "Ga": -0.05}, "charges_of_unlike_sites_e": {"Ga1": -0.34, "Ga2": 0.02}, "mean_basin_volumes_Å3": {"U": 20.7, "Pd": 19.6, "Ga": 17.7}}, "ground_state": {"method": "r²SCAN", "program": "our DFT code", "energy_above_hull_meV_per_atom": 0, "magnetic_order": "antiferromagnetic"}, "notes_on_the_results": {"notes": ["The remaining notes are on the crystal's structure and ground state.", "The ground state's moments on uranium are the spins alone, without the orbital moments that spin–orbit coupling brings. The real moments on uranium, and their order, may be quite different, and in many such metals they vanish."]}, "run_times": {"this_property": ["Our DFT code, r²SCAN single point with Bader charges (14 atoms, 392 k-points, spin-polarised): 49 s on 16 vCPUs (AMD EPYC)."]}}